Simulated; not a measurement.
{"step": "Co(Me-amd)2* → Co(CH3NC(CH2)NCH3)(Me-amd)* + H*", "covered_by": "Si*, 24 in the cell, or 16.1 a nm²", "abbreviations": {"Me-amd": "N,N'-dimethylacetamidinate, C4H9N2"}, "face": "CoSi₂(111)", "about": "Part of a network of reactions for the thermal atomic layer deposition of CoSi2 on itself. The slab was cut from the crystal at rev-vdW-DF2's lattice (a = 5.349 Å), and is 10.7 Å thick, with its lowest 50% of atoms held and Si outermost. In rev-vdW-DF2 it had the lowest surface energy of 18 endings of 9 low-index faces that aren't polar, each in its smallest cell, at chemical potentials midway between those of the film's equilibria with its two neighbouring solids. In rev-vdW-DF2's tests of this slab with Cl, CO and an adatom, a finer k-mesh than the energies' moved an energy of adsorption by up to 0.02 eV (1.6%), a wider cell (where the site was the same) by 0.01 eV (1.2%), and more held layers by 0.09 eV (7.5%), where the percentages are of those energies' mean size.", "method": "Plane-wave PAW DFT in our DFT code. rev-vdW-DF2 made the structures and vibrations, from starts that learned potentials proposed, and r²SCAN+rVV10, optB88-vdW and RPBE are single points on those structures. optB88-vdW is close kin to rev-vdW-DF2, so their agreement shows little. RPBE has no dispersion, so it binds large fragments too weakly, to the slab and to each other. A star marks what is adsorbed. Energies are electronic, with no zero-point energy unless they say so. PET-MAD ran with D3 dispersion. The slab is Co48Si96, with its lowest 72 atoms held, in a cell of 1.49 nm² by 32.5 Å, with a dipole correction. Its k-mesh is 2×2 shifted for structures and 3×3 shifted for energies, which are extrapolated from a Gaussian smearing of 0.2 eV. Each energy had a search for lower electronic states. rev-vdW-DF2's also tested for a magnet, and the other methods have spin only where it found one. In a bond or a structure the slab's atoms are marked (s) and the layer's (l), and z is from the slab's highest atom under the layer alone. Atoms count as bonded within 1.22 times the sum of their covalent radii plus 0.1 Å, and hollows of different stacking aren't told apart. Wavenumbers are with the slab held still, so by the reduced mass the stretch of a bond to one of its atoms is too low, by up to about half where that atom is much the lighter. The layer is held still too, so the stretch of a heavy atom's bond to one of its light atoms can be several times too low. The layer serves as the surface. Its atoms stay near their places in the lowest arrangement found in which all touch the slab, and none of the slab's moves by over about 1.8 Å. Each energy is taken against that layer alone. Whatever the equation names is added to the whole layer. Whether such a layer would form, or last at a process's temperature, isn't tested here. Each reactant and product is at its lowest found, in a cell of its own with the whole layer.", "the_layer_alone_in_rev-vdW-DF2": {"copies_by_their_bonds": {"Si to 1 Si": 12, "Si to 1 Co and 3 Si": 12}, "contacts_of_bonding_length_between_copies": {"Si–Si": 36}}, "search": "The learned potential PET-MAD began 18 scans and 40 guesses with the bonds half made, and refined the lowest. Another search began from a low pose of Co(Me-amd)2* that DFT had relaxed. DFT tried only the lowest few paths, and a lower one may exist. Moves between sites are taken to be faster than the step.", "known_errors": ["Against 15 barriers of small molecules on Ru, Rh, Ir and NiAl, derived from measurements (three are those of functionals that match molecular beams, one of them RPBE), the mean absolute error was 0.41 eV (46% of the mean size) in rev-vdW-DF2, 0.50 (55%) in r²SCAN+rVV10, 0.35 (39%) in optB88-vdW and 0.16 (18%) in RPBE. On average rev-vdW-DF2 put the 7 from the gas 0.56 eV (77%) too low, the 5 splittings on the surface 0.29 eV (31%) too low and the 3 recombinations 0.28 eV (22%) too high. In rev-vdW-DF2, 29 differences between them of over 0.2 eV (0.87 on average) were 58% off, and 86% had the right sign. So rev-vdW-DF2 missed our pass mark (0.2 eV and 25%, with differences under 50% off and 85% right in sign). RPBE met it. Trends between faces are barely tested. No measured case had a halogen, a precursor or a large ligand, or was on Mo or a silicide.", "In all 26 whole reactions that were checked against tabulated enthalpies (of metal halides, carbonyls and RuO₄), all four methods put the way from the gaseous precursor to the film too far uphill, by a mean 1.6 to 1.9 eV a molecule (47% to 57% of the mean size). Their spread doesn't show this error, and how it's shared among the steps is unknown.", "That check is of clean faces. Among spectators only two values were checked, water's binding among O on Ru and CO's barrier to burning among O on Rh (with 0.44 of a layer, against the measured 0.5), and the mean absolute error was 0.18 eV (20% of the mean size) in rev-vdW-DF2, 0.33 (37%) in r²SCAN+rVV10, 0.18 (21%) in optB88-vdW and 0.27 (30%) in RPBE. These are too few for a pass.", "A lower arrangement may exist. A fragment that is no step's reactant has seldom had such a start.", "Of 161 random states and tops on covered faces, a search twice as long from another seed found one lower by over 0.1 eV for 29 (18%), by 1.12 eV at most, and only a higher one for 25. It found one for 1 of the 2 that had none.", "In 14 random cases with no spin in the narrower cells, VASP's r²SCAN+rVV10 gave the saddles' heights over their two ends within 0.008 eV of this program's on average (1.0% of their mean size), and 0.04 eV at worst."], "outcome": "The top is a saddle that was converged on DFT's forces, with a negative curvature along its mode. DFT relaxations from its two sides gave the structures before and after it. Those could stop at 0.05 eV/Å, so either may be a shelf and no true minimum.", "top_above_the_reactants_eV": {"covered": {"r²SCAN+rVV10": 1.44, "optB88-vdW": 1.41, "RPBE": 1.58}, "clean": {"rev-vdW-DF2": 0.68, "r²SCAN+rVV10": 0.56, "optB88-vdW": 0.81, "RPBE": 1.05}}, "top_above_the_free_molecule_eV": {"covered": {"r²SCAN+rVV10": -2.6, "optB88-vdW": -2.53, "RPBE": 0.02, "signs": "too near zero to tell"}, "clean": {"rev-vdW-DF2": -3.42, "r²SCAN+rVV10": -3.65, "optB88-vdW": -3.28, "RPBE": -0.73}}, "rise_of_the_top_from_the_clean_face_eV": {"r²SCAN+rVV10": 1.05, "optB88-vdW": 0.74, "RPBE": 0.75, "signs": "agree"}, "rates": {"about": "By transition-state theory, at kT/h over the highest in free energy of the top and the two sides, with no tunnelling, diffusion or count of equivalent paths. Where two fragments meet, a constant is per site, and is to be multiplied by both coverages. The adsorbate's atoms vibrate harmonically on a rigid slab, with imaginary modes and those under 50 cm⁻¹ raised to that, which understates the entropy of what is loosely bound. They leave out the layer's own vibrations and the entropy of its arrangements. The products apart have no energy here, so no rise to them is counted.", "°C": [200, 300, 400], "forward": {"rev-vdW-DF2_zero_point_change_to_the_top_eV": -0.18, "rev-vdW-DF2_prefactor_over_the_top_at_300_°C_per_s": "6.7e+11", "log10_rate_constant_per_s": {"rev-vdW-DF2": [-1.3, 1.0, 2.7], "r²SCAN+rVV10": [-1.6, 0.8, 2.4], "optB88-vdW": [1.0, 2.6], "RPBE": [-3.1, -0.5], "range_without_RPBE": [0.3, 0.2, 0.3]}}, "from_the_gas": {"about": "Of an ideal gas that is trapped at every collision, and then either leaves or takes this step, on 15 sites a nm².", "collisions_per_site_and_s_at_10_Pa": [5300.0, 4800.0, 4500.0], "log10_chance_per_collision": {"rev-vdW-DF2": [0.0, 0.0, 0.0], "r²SCAN+rVV10": [0.0, 0.0, 0.0], "optB88-vdW": [0.0, 0.0, 0.0], "RPBE": [-10.9, -10.9, -10.9], "range": [10.9, 10.9, 10.9], "range_without_RPBE": [0.0, 0.0, 0.0]}}}, "in_rev-vdW-DF2": {"apart": {"Co(Me-amd)2*": "Co to 4 Si; N to 1 Si (×2)"}, "along_the_path": {"before": {"parting_C8–H10_Å": 1.1, "bonded": "Co to 4 Si; N to 1 Si (×2)"}, "top": {"eV_against_the_top_on_the_structures_mesh": 0.0, "parting_C8–H10_Å": 1.79, "bonded": "Co to 4 Si; N to 1 Si (×2); H to 1 Si"}, "after": {"eV_against_the_top_on_the_structures_mesh": -0.37, "parting_C8–H10_Å": 3.55, "bonded": "Co to 4 Si; N to 1 Si (×2); H to 1 Si"}}, "at_the_top": {"bonds_to_the_slab_Å": {"Co1–Si(l)": [2.16, 2.23, 2.42, 2.49], "N6–Si(l)": [1.78], "H10–Si(l)": [1.65], "N21–Si(l)": [1.83]}, "own_bonds_Å": {"C2–N6": 1.46, "C7–C8": 1.41, "Co1–N12": 1.98, "C7–N12": 1.34, "N12–C13": 1.46, "C17–N21": 1.46, "N21–C22": 1.36, "C22–C23": 1.5, "Co1–N27": 2.03, "C22–N27": 1.31, "N27–C28": 1.46}, "bader_charge_e": -1.97, "bader_charges_e": {"Co1": 0.03, "C2": 0.34, "N6": -1.43, "C7": 0.85, "C8": -0.11, "N12": -1.08, "C13": 0.33, "C17": 0.33, "N21": -1.41, "C22": 1.02, "C23": 0.02, "N27": -1.12, "C28": 0.33}, "work_function_eV": {"the_layer_alone": 5.13, "with_it": 3.88}, "wavenumbers_cm-1": "729i 58 74 84 91 102 109 133 158 165 183 193 202 210 221 238 240 244 258 270 272 274 289 302 338 384 390 412 445 522 525 554 567 606 628 690 778 812 861 889 953 959 999 1031 1033 1067 1075 1083 1090 1093 1103 1127 1137 1155 1168 1172 1316 1341 1350 1370 1385 1404 1409 1412 1416 1420 1423 1428 1438 1444 1444 1446 1454 1464 1479 1547 2875 2886 2903 2918 2934 2944 2964 2978 2982 3005 3006 3009 3010 3055 3071 3077 3162", "structure_Å": "Co1 0.00 0.00 3.51; C2 1.45 -3.70 5.14; H3 0.58 -4.31 4.83; H4 2.36 -4.28 4.91; H5 1.39 -3.54 6.23; N6 1.39 -2.41 4.46; C7 2.07 -1.33 5.03; C8 3.32 -1.51 5.64; H9 3.71 -2.52 5.76; H10 4.15 -0.84 4.20; H11 3.73 -0.75 6.31; N12 1.53 -0.13 4.77; C13 2.26 1.01 5.30; H14 2.19 1.06 6.40; H15 3.34 0.98 5.04; H16 1.87 1.95 4.89; C17 -3.69 -1.31 5.16; H18 -3.66 -2.27 4.63; H19 -4.73 -0.94 5.14; H20 -3.39 -1.51 6.20; N21 -2.74 -0.40 4.53; C22 -2.21 0.64 5.24; C23 -2.97 1.24 6.39; H24 -2.31 1.42 7.25; H25 -3.39 2.21 6.07; H26 -3.81 0.61 6.70; N27 -1.07 1.13 4.82; C28 -0.60 2.38 5.41; H29 0.08 2.88 4.71; H30 -0.07 2.21 6.36; H31 -1.43 3.08 5.59; Si(l) 0.97 -2.16 2.75; Si(l) -2.27 -0.35 2.76; Si(l) -0.16 -0.37 1.39; Si(l) 0.98 1.61 2.33; Si(l) 4.29 -0.38 2.63"}}, "notes": ["Each method takes the free molecule at its own lowest spin, with 1 unpaired electron in rev-vdW-DF2, but 3 in r²SCAN+rVV10. On the surface they all began from rev-vdW-DF2's spin, so one that favours another may bind it too weakly, by up to several tenths of an eV."], "run_times": ["a search for a fragment's layers with the learned potential PET-MAD (179 atoms): 16,302 s on 16 vCPUs (Intel Xeon).", "anneals by molecular dynamics, and relaxations with a learned potential, and not DFT (168 atoms): 153 s on one shared H100.", "relaxations with a learned potential, and not DFT (168 atoms): 1 s on one shared H100.", "rev-vdW-DF2 relaxation of a slab in our DFT code, 2 runs (168 atoms): 102 to 139 s each on 16 vCPUs (AMD EPYC).", "rev-vdW-DF2 single point on a slab in our DFT code, with a search for lower electronic states, 3 runs (168 atoms): 45 to 819 s each on 16 vCPUs (AMD EPYC, Intel Xeon).", "a search for a fragment's poses with the learned potential PET-MAD (199 atoms): 3,224 s on 16 vCPUs (AMD EPYC).", "a search for a step's saddles with the learned potential PET-MAD, 2 runs (199 atoms): 1,213 to 2,042 s each on 16 vCPUs (AMD EPYC).", "rev-vdW-DF2 search for a saddle and its ends in our DFT code, with the learned potential PET-MAD choosing the steps, 2 runs (199 atoms): 1,647 to 8,309 s each on 16 vCPUs (AMD EPYC).", "r²SCAN+rVV10 single point on a slab in our DFT code, with a search for lower electronic states, 2 runs (168 to 199 atoms): 731 to 863 s each on 16 vCPUs (Intel Xeon).", "optB88-vdW single point on a slab in our DFT code, with a search for lower electronic states, 2 runs (168 to 199 atoms): 122 to 178 s each on 16 vCPUs (AMD EPYC).", "RPBE single point on a slab in our DFT code, with a search for lower electronic states, 2 runs (168 to 199 atoms): 120 to 218 s each on 16 vCPUs (AMD EPYC, Intel Xeon).", "a run of our DFT code that needed more memory (199 atoms): 728 s on 16 vCPUs (Intel Xeon).", "rev-vdW-DF2 single point on a slab in our DFT code, with a search for lower electronic states (199 atoms): 536 s on 32 vCPUs (AMD EPYC).", "rev-vdW-DF2 force constants of an adsorbate by finite differences in our DFT code, 6 runs (199 atoms): 1,555 to 2,874 s each on 16 vCPUs (Intel Xeon)."]}